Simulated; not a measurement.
{"title": "The residual resistivity of Nb3Al (A15) with Nb on sites of Al, 6.2 for each 100 of all its sites, which is 25% of its Al sites", "composition, at.%": {"Al": 18.8, "Nb": 81.2}, "the perfect crystal": "Nb3Al (A15), Pm-3n (223)", "series": ["The residual resistivity of Nb3Al (A15) with Nb on sites of Al", "The residual resistivity of Nb3Al (A15) with defects, about 6 for each 100 of all the crystal's sites", "The residual resistivity of aluminides with the other element on sites of Al, about 6 for each 100 of all the crystal's sites"], "method": "The Kubo–Greenwood formula, summed by our own script on the levels and velocities of plane-wave PAW DFT in VASP 6.6.1, in r²SCAN, PBEsol and LDA, all on structures that PBEsol relaxed at 400 eV on 2×2×2 k-points. Each method has one self-consistent run on each cell, on 8 other inequivalent k-points, at 400 eV, with a Gaussian smearing of 0.1 eV and the PBE PAW datasets Al and Nb_pv. The runs have no spin, and no moments were tried. A periodic cell conducts perfectly by itself, so each one's conductivity, as a mean over directions, was summed with an added scattering rate η of 0.1 to 0.5 eV (a Lorentzian's half width), and fitted to 1/(ρ + aη) + cη. The result is the cells' mean ρ, and the extrapolation is our own. The atoms are at rest, so it leaves out phonons, as well as grain boundaries, surfaces, spin–orbit coupling and localisation beyond the cell.", "structures found by": "Three supercells of different shapes each had 48 Al and 144 Nb sites. In each, 12 random Al atoms were replaced by Nb. Each cell was shaken and relaxed on the learned potential PET-MAD, and PBEsol then relaxed its atoms and its cell. The disorder is frozen in, and wasn't annealed. We didn't calculate whether the crystal would hold so much, or would hold it in this form, so a real film may instead have other defects, clusters or a second phase.", "our tests": "We compared about 680 of our results with about 3 defects for each 100 sites, in PBEsol, with the dilute limit by another method and program, which they needn't match exactly. In hosts with ample carriers, about 530 defects with no spin gave a median of 0.99 times that limit, with four fifths between 0.78 and 1.22 times, and all between 0.3 and 2.5. Another 70 weak scatterers, whose limit is under 5 µΩ·cm, gave 0.8 to 2.3 times, and 34 that were run with spin 0.2 to 1.9. In semimetals and other hosts with few carriers, 46 gave 0.1 to 3.3 times. That leaves out the cases that we call unresolved and ten whose guests lay in another place, and no larger amount was compared. The functionals share these errors, so their spread is no bound on them.", "lab check": "This method narrowly passed its lab check on crystals. r²SCAN (or PBEsol, for three with moments) was off by a factor of 1.32 on average, where our limit for passing is 1.35, against the measured residual resistivities of 21 crystals with 2 to 26% of vacancies or solutes. It gave 0.6 to 1.3 times the measured value, but 3.5 times for one nitride whose perfect crystal is unstable. It put in the right order all ten pairs that differ only in amount, and whose measured values differ by over 20%. None had interstitials or exchanged atoms, and none was of NiAl, TiN, Ru, Mo, Rh or Ir.", "doubts": ["The perfect crystal should give zero, but gives 9.8 µΩ·cm in r²SCAN, 10 µΩ·cm in PBEsol and 11 µΩ·cm in LDA, as the fit can take low transitions between a crystal's own bands for scattering. This value may be too high by about as much.", "Some of these results are doubtful; see the notes after them."], "results": {"r²SCAN": {"the residual resistivity, in µΩ·cm": 61.9, "the same from each cell alone, µΩ·cm": [59.1, 63.4, 63.4], "the same from η of 0.2 to 0.6 eV, µΩ·cm": 64.1, "the same for the perfect crystal, which should give zero, µΩ·cm": 9.8, "states at the Fermi level, per eV and atom": 1.1, "the perfect crystal's states there": 1.6}, "PBEsol": {"the residual resistivity, in µΩ·cm": 59.8, "the same from each cell alone, µΩ·cm": [57.4, 61.3, 60.7], "the same from η of 0.2 to 0.6 eV, µΩ·cm": 61.9, "the same for the perfect crystal, which should give zero, µΩ·cm": 10.4, "states at the Fermi level, per eV and atom": 1.1, "the perfect crystal's states there": 1.7}, "LDA": {"the residual resistivity, in µΩ·cm": 59.1, "the same from each cell alone, µΩ·cm": [56.7, 60.7, 59.8], "the same from η of 0.2 to 0.6 eV, µΩ·cm": 61.1, "the same for the perfect crystal, which should give zero, µΩ·cm": 10.6, "states at the Fermi level, per eV and atom": 1.2, "the perfect crystal's states there": 1.7}}, "the methods' range, as % of their mean": 5, "the resistivity over the number of defects for each 100 of all the sites, µΩ·cm": {"r²SCAN": 9.9, "PBEsol": 9.6, "LDA": 9.5}, "the relaxed cells, in PBEsol": {"density, g/cm³": 7.68, "the perfect crystal's density, g/cm³": 7.37, "swelling over the perfect crystal with as many sites, % by volume (unsure by 0.5 points or more)": 1.1, "the largest principal strain of any cell against the perfect crystal, at equal volumes, % (unsure by up to 2 points)": 0.1, "rms move of the atoms from their sites, Å": 0.04, "shortest and typical distance from an atom of the first element to the nearest of the second, Å": {"Al–Al": [4.43, 4.45], "Al–Nb": [2.86, 2.87], "Nb–Nb": [2.56, 2.59]}}, "the first cell": {"vectors, Å": [[-0.003, -10.363, -10.358], [0.0, -10.367, 10.361], [-15.571, -0.002, -0.003]], "atoms, Å": [["Al", -10.38, -15.52, 0.01], ["Al", -7.79, -12.95, 2.57], ["Al", -10.37, -10.36, -5.16], ["Al", -7.79, -7.8, -2.58], ["Al", -10.38, -10.37, -0.01], ["Al", -7.78, -7.78, 2.57], ["Al", -10.38, -10.37, 5.15], ["Al", -10.38, -5.19, -5.18], ["Al", -10.4, -5.21, 0.0], ["Al", -7.81, -12.95, -7.74], ["Al", -10.39, -15.54, -5.18], ["Al", -7.81, -12.94, -2.58], ["Al", -7.79, -7.76, -7.74], ["Al", -5.19, -15.52, 0.04], ["Al", -2.6, -12.98, 2.62], ["Al", -5.22, -10.34, -5.16], ["Al", -2.6, -7.76, -2.61], ["Al", -5.19, -10.39, 0.0], ["Al", -5.19, -10.39, 5.16], ["Al", -2.58, -7.8, 7.79], ["Al", -5.19, -15.55, 5.15], ["Al", -2.57, -12.96, 7.74], ["Al", -2.59, -18.11, 2.59], ["Al", -15.57, -15.55, 0.03], ["Al", -12.98, -12.99, 2.59], ["Al", -12.98, -7.77, -2.62], ["Al", -15.57, -10.37, 0.02], ["Al", -15.57, -10.4, 5.18], ["Al", -13.0, -18.14, -2.57], ["Al", -15.57, -15.53, 5.18], ["Al", -12.99, -12.96, 7.76], ["Al", -15.55, -5.19, -0.03], ["Al", -12.96, -12.94, -7.77], ["Al", -12.95, -12.96, -2.58], ["Al", -15.56, -10.36, 10.34], ["Al", -12.98, -18.13, 2.59], ["Nb", -9.09, -15.53, 2.6], ["Nb", -6.5, -15.54, 2.6], ["Nb", -10.4, -12.94, 1.3], ["Nb", -10.36, -12.98, 3.88], ["Nb", -7.8, -11.66, -0.01], ["Nb", -7.79, -14.24, -0.02], ["Nb", -9.09, -10.37, -2.59], ["Nb", -6.5, -10.38, -2.58], ["Nb", -10.37, -7.77, -3.88], ["Nb", -10.41, -7.79, -1.31], ["Nb", -7.78, -6.48, -5.15], ["Nb", -7.8, -9.07, -5.17], ["Nb", -9.07, -10.35, 2.58], ["Nb", -6.5, -10.36, 2.58], ["Nb", -10.35, -7.78, 1.29], ["Nb", -10.34, -7.77, 3.88], ["Nb", -7.82, -6.49, -0.02], ["Nb", -7.78, -9.08, 0.01], ["Nb", -7.8, -18.11, -2.59], ["Nb", -9.11, -10.37, 7.76], ["Nb", -6.48, -10.37, 7.75], ["Nb", -10.43, -7.77, 6.47], ["Nb", -10.42, -18.11, -1.28], ["Nb", -7.82, -6.49, 5.15], ["Nb", -7.78, -9.08, 5.15], ["Nb", -7.8, -2.63, -2.61], ["Nb", -9.1, -5.23, -2.58], ["Nb", -6.49, -5.24, -2.63], ["Nb", -10.41, -12.94, 6.47], ["Nb", -10.43, -2.63, -1.29], ["Nb", -7.79, -11.67, 5.16], ["Nb", -7.78, -14.27, 5.14], ["Nb", -9.08, -5.21, 2.59], ["Nb", -6.51, -5.18, 2.6], ["Nb", -10.38, -2.63, 1.3], ["Nb", -10.4, -12.92, -6.46], ["Nb", -7.78, -1.3, 0.02], ["Nb", -7.82, -3.9, 0.04], ["Nb", -9.1, -15.5, -2.59], ["Nb", -6.5, -15.51, -2.54], ["Nb", -10.37, -12.96, -3.89], ["Nb", -10.38, -12.95, -1.29], ["Nb", -7.78, -11.65, -5.16], ["Nb", -7.84, -14.23, -5.15], ["Nb", -10.42, -10.36, -10.34], ["Nb", -9.09, -10.35, -7.74], ["Nb", -6.5, -10.35, -7.74], ["Nb", -10.38, -18.09, 1.31], ["Nb", -10.4, -7.8, -6.47], ["Nb", -7.79, -16.82, 0.06], ["Nb", -7.79, -19.41, 0.02], ["Nb", -3.89, -15.54, 2.59], ["Nb", -1.29, -15.54, 2.6], ["Nb", -5.16, -12.95, 1.32], ["Nb", -5.22, -12.97, 3.88], ["Nb", -2.59, -11.67, 0.05], ["Nb", -2.6, -14.26, 0.06], ["Nb", -3.9, -10.32, -2.6], ["Nb", -1.29, -10.34, -2.56], ["Nb", -5.22, -7.75, -3.89], ["Nb", -5.18, -7.83, -1.31], ["Nb", -2.57, -6.46, -5.19], ["Nb", -2.63, -9.05, -5.18], ["Nb", -2.62, -7.83, 2.58], ["Nb", -3.9, -10.42, 2.59], ["Nb", -1.31, -10.4, 2.6], ["Nb", -5.22, -7.81, 1.28], ["Nb", -5.23, -7.81, 3.89], ["Nb", -2.57, -6.49, -0.03], ["Nb", -2.61, -9.08, -0.04], ["Nb", -3.88, -10.38, 7.73], ["Nb", -1.29, -10.37, 7.78], ["Nb", -5.17, -7.8, 6.48], ["Nb", -5.16, -18.1, -1.28], ["Nb", -2.59, -6.5, 5.2], ["Nb", -2.59, -9.09, 5.22], ["Nb", -3.88, -5.17, -2.65], ["Nb", -1.29, -5.18, -2.59], ["Nb", -5.16, -12.97, 6.46], ["Nb", -5.16, -2.61, -1.31], ["Nb", -2.59, -11.67, 5.16], ["Nb", -2.59, -14.26, 5.18], ["Nb", -5.19, -5.22, -0.05], ["Nb", -2.59, -12.91, -7.81], ["Nb", -3.9, -5.19, 2.58], ["Nb", -1.28, -5.18, 2.56], ["Nb", -5.21, -2.59, 1.3], ["Nb", -5.23, -12.92, -6.46], ["Nb", -2.56, -1.28, -0.05], ["Nb", -2.56, -3.89, -0.05], ["Nb", -5.23, -15.54, -5.14], ["Nb", -2.61, -12.95, -2.53], ["Nb", -3.9, -15.58, -2.54], ["Nb", -1.29, -15.58, -2.56], ["Nb", -5.23, -12.92, -3.86], ["Nb", -5.23, -12.97, -1.28], ["Nb", -2.62, -11.63, -5.18], ["Nb", -2.6, -14.25, -5.17], ["Nb", -5.16, -20.69, 0.01], ["Nb", -3.9, -10.31, -7.74], ["Nb", -1.29, -10.31, -7.81], ["Nb", -5.2, -18.09, 1.32], ["Nb", -5.19, -7.78, -6.47], ["Nb", -2.61, -16.83, -0.01], ["Nb", -2.56, -19.42, 0.03], ["Nb", -14.27, -15.55, 2.6], ["Nb", -11.68, -15.55, 2.59], ["Nb", -0.03, -12.96, 1.31], ["Nb", -15.56, -12.97, 3.87], ["Nb", -12.97, -11.67, 0.03], ["Nb", -12.98, -14.25, 0.0], ["Nb", -15.55, -10.31, -5.18], ["Nb", -14.26, -10.37, -2.56], ["Nb", -11.68, -10.35, -2.61], ["Nb", -15.57, -7.73, -3.88], ["Nb", -15.56, -7.79, -1.3], ["Nb", -13.0, -6.47, -5.19], ["Nb", -12.94, -9.06, -5.19], ["Nb", -12.94, -7.79, 2.58], ["Nb", -14.26, -10.39, 2.59], ["Nb", -11.68, -10.41, 2.58], ["Nb", -15.57, -7.77, 1.28], ["Nb", -15.56, -7.82, 3.88], ["Nb", -12.98, -6.49, -0.04], ["Nb", -12.98, -9.08, -0.05], ["Nb", -14.27, -10.37, 7.78], ["Nb", -11.69, -10.37, 7.73], ["Nb", -15.56, -7.84, 6.48], ["Nb", -15.57, -18.12, -1.29], ["Nb", -12.93, -6.49, 5.21], ["Nb", -12.99, -9.09, 5.22], ["Nb", -14.27, -5.18, -2.62], ["Nb", -11.69, -5.17, -2.6], ["Nb", -15.57, -12.97, 6.47], ["Nb", -0.02, -2.59, -1.31], ["Nb", -12.97, -11.67, 5.15], ["Nb", -12.98, -14.26, 5.19], ["Nb", -14.26, -5.16, 2.55], ["Nb", -11.67, -5.16, 2.6], ["Nb", -15.51, -2.58, 1.27], ["Nb", -15.56, -12.95, -6.49], ["Nb", -13.01, -1.3, -0.02], ["Nb", -12.95, -3.89, 0.01], ["Nb", -15.52, -5.22, 5.19], ["Nb", -14.26, -15.54, -2.55], ["Nb", -11.68, -15.57, -2.59], ["Nb", -15.56, -12.96, -3.86], ["Nb", -15.53, -12.97, -1.28], ["Nb", -12.96, -11.65, -5.17], ["Nb", -12.96, -14.25, -5.2], ["Nb", -14.27, -10.37, -7.81], ["Nb", -11.68, -10.36, -7.73], ["Nb", -15.57, -18.16, 1.29], ["Nb", -15.57, -7.71, -6.49], ["Nb", -12.96, -16.83, 0.01], ["Nb", -13.02, -19.43, 0.0]]}, "notes_on_the_results": {"doubts": ["In our other runs this crystal has imaginary harmonic phonons in PBEsol, though those hadn't converged with their meshes, and the perfect supercell's atoms moved little here. "]}, "run_times": ["relaxations with the learned potential PET-MAD, and not DFT, 4 runs (192 atoms): 15 to 37 s each on 4 vCPUs (AMD EPYC, Intel Xeon).", "PBEsol relaxation, in VASP, 4 runs (192 atoms): 1,041 to 6,119 s each on 32 vCPUs (AMD EPYC, Intel Xeon).", "r²SCAN single point with optical matrix elements, in VASP, 6 runs (192 atoms): 3,399 to 5,801 s each on 32 vCPUs (AMD EPYC).", "PBEsol single point with optical matrix elements, in VASP, 6 runs (192 atoms): 2,326 to 4,631 s each on 32 vCPUs (AMD EPYC, Intel Xeon).", "LDA single point with optical matrix elements, in VASP, 6 runs (192 atoms): 2,219 to 5,328 s each on 32 vCPUs (AMD EPYC, Intel Xeon)."]}